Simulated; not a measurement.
{"formula": "C18H18Bi2Br6S4", "space_group": "P-1", "property": "spin–orbit splittings at the band edges", "method": {"name": "r²SCAN with spin–orbit coupling", "program": "dft", "known_error": "In our tests on 11 semiconductors with no atom heavier than tellurium, r²SCAN's split-off energies were typically 5% under the measured ones (in Carrier and Wei, arXiv:cond-mat/0403409), while its gaps are usually too narrow, and its spin splittings have had only one test against measurement (Sakano et al., arXiv:1205.3005)."}, "notes": ["The bands, and so the gap, were made self-consistent with spin–orbit coupling, with no atom moved.", "The crystal has an inversion, which with time reversal keeps every level twofold, so no band's spins are split.", "Coordinates of k are in the reciprocal axes of the conventional cell.", "The remaining notes are on the crystal's structure and ground state.", "Without spin–orbit coupling, the gap in r²SCAN+rVV10 of a compound of Pb, Bi or Po can be far wider than the real one, as it is in PbTe and Bi₂Te₃.", "With spin–orbit coupling a gap in r²SCAN+rVV10 is usually too narrow, so it needn't be nearer the real one than the gap without."], "structure": {"cell": {"a": 6.908, "b": 9.369, "c": 11.502, "alpha": 90.81, "beta": 95.22, "gamma": 109.85}, "sites": [["Bi", "2i", 0.2014, 0.4535, 0.3925], ["C", "2i", 0.0111, 0.2019, 0.1506], ["C", "2i", 0.0657, 0.2294, 0.0372], ["C", "2i", 0.0952, 0.1104, 0.2201], ["C", "2i", 0.1951, 0.591, 0.888], ["C", "2i", 0.2084, 0.1734, 0.9951], ["C", "2i", 0.2383, 0.0541, 0.1778], ["C", "2i", 0.2433, 0.0235, 0.6507], ["C", "2i", 0.2984, 0.086, 0.0648], ["C", "2i", 0.4402, 0.0262, 0.0202], ["H", "2i", -0.003, 0.2946, 0.981], ["H", "2i", 0.0474, 0.5081, 0.905], ["H", "2i", 0.251, 0.1968, 0.9072], ["H", "2i", 0.2687, 0.1398, 0.6266], ["H", "2i", 0.2806, 0.6536, 0.9679], ["H", "2i", 0.2887, 0.535, 0.8474], ["H", "2i", 0.3013, 0.9834, 0.232], ["H", "2i", 0.3062, 1.0224, 0.7408], ["H", "2i", 0.3162, -0.0313, 0.5928], ["S", "2i", 0.0348, 0.0796, 0.3661], ["S", "2i", 0.1523, 0.7194, 0.7833], ["Br", "2i", 0.0139, 0.3393, 0.619], ["Br", "2i", 0.3914, 0.5876, 0.2058], ["Br", "2i", 0.4718, 0.6849, 0.5541]], "relaxed_in": "r²SCAN+rVV10", "starting_structure": "a measured one from the Crystallography Open Database"}, "values": {"r²SCAN_gap_without_the_coupling_eV": 2.45, "r²SCAN_gap_with_the_coupling_eV": 1.78, "valence_top_at": "near k = (0.35, 0.29, 0.19)", "conduction_bottom_at": "zone-boundary point k = (0, 0.5, −0.5)", "valence_spin_splitting_meV": 0, "valence_spin_splitting_coefficient_α_eV_Å": 0, "conduction_spin_splitting_meV": 0, "conduction_spin_splitting_coefficient_α_eV_Å": 0}, "ground_state": {"method": "r²SCAN+rVV10", "program": "dft", "energy_above_hull_meV_per_atom": 139, "magnetic_order": "none"}, "notes_on_the_results": {"notes": ["Without the coupling, neither edge is a threefold level that lies clear of the other bands, so no split-off energy is given."]}, "run_times": {"this_property": ["r²SCAN single point, 2 runs (48 atoms): 11 s (60 k-points) and 26 s (18 k-points) on 16 vCPUs.", "r²SCAN single point with band energies, 3 runs (48 atoms, 18 k-points): from 17 s (bands at 30 k-points) to 28 s (bands at 74 k-points) on 16 vCPUs (AMD EPYC), summing to 69 s.", "r²SCAN+SOC single point with band energies (48 atoms, 18 k-points, with a search for the band edges over many further k-points): 31 s on 16 vCPUs (AMD EPYC).", "Together these used 37 vCPU-minutes."]}}